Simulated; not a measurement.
{"formula": "C16H4N2S2F6", "space_group": "P-1", "property": "band gap under pressure", "method": {"name": "r²SCAN+rVV10, from cells of slightly less and more volume with the shape and atoms relaxed, at 0 K", "program": "dft", "known_error": "In our tests of r²SCAN on nine mostly stiff crystals without moments, the gap's dE/d ln V was on average 1.0 eV from the measured one and its dE/dP 7 meV per GPa, though a soft crystal's error per GPa can be many times that."}, "notes": ["Its molecules, chains or layers are only weakly bound to one another, so the modulus, and any slope per GPa, is rough.", "The remaining notes are on the crystal's structure and ground state.", "In a crystal of molecules, the gap in r²SCAN+rVV10 was typically 35 to 45% narrower than by G₀W₀ in our tests."], "caution": "Some of these results are doubtful; see the notes after them.", "structure": {"cell": {"a": 3.689, "b": 6.011, "c": 15.706, "alpha": 91.57, "beta": 96.09, "gamma": 94.86}, "sites": [["C", "2i", 0.0582, 0.1108, 0.4932], ["C", "2i", 0.2207, 0.9684, 0.6341], ["C", "2i", 0.255, 0.7226, 0.757], ["C", "2i", 0.3248, 0.9467, 0.1377], ["C", "2i", 0.3494, 0.9304, 0.7227], ["C", "2i", 0.3668, 0.6838, 0.8411], ["C", "2i", 0.4235, 0.1528, 0.1065], ["C", "2i", 0.4401, 0.9107, 0.2224], ["H", "2i", 0.0919, 0.5945, 0.7167], ["H", "2i", 0.1638, 0.8179, 0.0975], ["N", "2i", 0.0305, 0.8096, 0.5845], ["S", "2i", 0.2966, 0.2273, 0.586], ["F", "2i", 0.2737, 0.4873, 0.875], ["F", "2i", 0.3173, 0.1987, 0.0252], ["F", "2i", 0.3401, 0.71, 0.2529]], "relaxed_in": "r²SCAN+rVV10", "starting_structure": "a measured one from the Crystallography Open Database"}, "values": {"gap_slope_with_pressure_meV_per_GPa": -40.8, "gap_slope_with_log_volume_eV": 0.56, "least_direct_gap_slope_with_log_volume_eV": 0.27, "hydrostatic_bulk_modulus_GPa": 13.7}, "ground_state": {"method": "r²SCAN+rVV10", "program": "dft", "energy_above_hull_meV_per_atom": 302, "band_gap_eV": 2.34, "magnetic_order": "none"}, "notes_on_the_results": {"notes": ["With 2% less and more volume (steps of 0.02 in ln V), and the shape and atoms relaxed, the pressure changes by +0.30 and −0.25 GPa, which is a bulk modulus of 13.7 GPa. Each 1% of volume changes a by 0.49%, b by 0.36% and c by 0.19%, and the angles too.", "The r²SCAN+rVV10 gap changes by −12 meV when squeezed and by +11 meV when stretched, so dE/d ln V is 0.56 eV and dE/dP is −40.8 meV per GPa.", "The least direct gap changes by −6 meV when squeezed and by +5 meV when stretched, so its dE/d ln V is 0.27 eV and its dE/dP is −19.7 meV per GPa.", "A slope of under 1 eV in the volume is within the method's error, so even its sign is unsure."]}, "run_times": {"this_property": ["r²SCAN+rVV10 relaxation in a fixed cell, 11 runs (30 atoms, 108 k-points): from 20 s (1 step) to 65 s (8 steps) on 16 vCPUs, summing to 7.2 min.", "r²SCAN+rVV10 single point with band energies, 3 runs (30 atoms, 30 k-points, bands at 64 k-points): 9 to 13 s each on 16 vCPUs (AMD EPYC), summing to 33 s.", "Together these used 2.1 vCPU-hours."]}}